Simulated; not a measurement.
{"formula": "Ca2FeRuB2", "space_group": "P-4m2", "property": "plasma frequency and Fermi velocity", "method": {"name": "r²SCAN+rVV10", "program": "The DFT code and BoltzTraP2 26.3.1", "known_error": "In our tests on 28 metals, its plasma frequencies missed the measured ones by 13% in the median and were mostly too high, most of all in the magnets Fe and FeSn, at 1.7 and 2.6 times the measured."}, "notes": ["BoltzTraP2 interpolated the bands from 440 irreducible k-points. The sums over the Fermi surface are at 300 K, without spin–orbit coupling. The plasma frequency is Drude's, unscreened. All electrons are taken to have one mean free path λ, which isn't calculated. Correlations that make electrons heavier are left out.", "These are the figures of the magnetic order that is given, and can change much with that order.", "The remaining notes are on the crystal's structure and ground state.", "r²SCAN puts the magnetic metals Cr, Fe and Co too low in energy beside many of their compounds, so one that has been made can seem unstable, most of all where that element is among its competing phases.", "r²SCAN+rVV10 can give a metal moments that are too large, or that the real one lacks, and can choose the wrong order."], "values": {"plasma_frequency_eV": 2.57, "rms_fermi_velocity_1e5_m_per_s": 3.83, "resistivity_times_mean_free_path_1e-16_ohm_m2": 30.6, "lowest_plasma_frequency_eV": 0.88, "highest_plasma_frequency_eV": 3.09, "resistivity_times_mean_free_path_along_best_axis_1e-16_ohm_m2": 21.6, "resistivity_times_mean_free_path_along_worst_axis_1e-16_ohm_m2": 187, "spin_polarisation_of_current_percent": -46}, "structure": {"cell": {"a": 3.715, "c": 8.16}, "sites": [["Ca", "2g", 0, 0.5, 0.3001], ["Fe", "1a", 0, 0, 0], ["Ru", "1b", 0.5, 0.5, 0], ["B", "2g", 0, 0.5, 0.8871]], "relaxed_in": "r²SCAN+rVV10", "starting_structure": "a calculated one, made by putting other elements into a structure from the Materials Project or the Crystallography Open Database and relaxing it with the learned potential PET-OMat"}, "ground_state": {"method": "r²SCAN+rVV10", "program": "dft", "energy_above_hull_meV_per_atom": 55, "magnetic_order": "ferromagnetic"}, "notes_on_the_results": {"notes": ["The plasma frequency is 3.09 eV in the ab plane and 0.88 along c, with a root mean square of 2.57.", "The resistivity times λ is 21.6 × 10⁻¹⁶ Ω m² in the ab plane and 187 along c, with a harmonic mean of 30.6.", "The mean plasma frequency is 1.34 eV for the majority spin and 2.20 eV for the minority spin, which add in squares. In these sums the two spins have 0.08 and 0.24 states per eV and atom, with root-mean-square velocities of 4.03 and 3.77 × 10⁵ m/s. With one relaxation time, the current's spin polarisation is 46%, in favour of the minority spin."]}, "run_times": {"this_property": ["r²SCAN+rVV10 single point with band energies, 5 runs (6 atoms, 784 k-points, spin-polarised): from 25 s (bands at 75 k-points) to 42 s (bands at 440 k-points) on 16 vCPUs (Intel Xeon), summing to 2.7 min.", "BoltzTraP2, band interpolation and Boltzmann transport, 3 runs (6 atoms, 9 bands): from 4 s (75 irreducible k-points) to 5 s (440 irreducible k-points) on 4 vCPUs (AMD EPYC), summing to 13 s.", "Together these used 44 vCPU-minutes."]}}